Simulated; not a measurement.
{"formula": "CeNi9Si4", "space_group": "I4/mcm", "property": "orbital make-up of the electronic states", "method": {"name": "r²SCAN, with Löwdin's projections of the states", "program": "our DFT code", "known_error": "In our tests on 61 crystals, our DFT code and VASP agreed within 0.05 eV on a centre and 1 point on a share nine times in ten, but another choice of orbitals often changes a share by 10 to 60% of itself, and typically moves a centre by 0.1 eV, or by 0.3 for an early metal's d and 0.7 for a metal's p."}, "notes": ["Our DFT code projects the states on free atoms' orbitals, made orthogonal by Löwdin's method, and our own script averages over energy, so counts and shares are approximate.", "A shell's centre is the mean energy of the middle 80% of its filled states, over all its element's atoms, and its marks are the means around their 10% and 90% points. Its count includes its share of the bonds, so a formally empty shell has one too.", "Energies are from the Fermi level, and states are counted down to −12 eV, or −17 for Ce 5d and Si 3p. A shell may have gaps between its marks, so its centre is a mean and needn't be a level. Weight in a distant band can pull a mark far out, and the centre too.", "Densities of states are of both spins, and are converged to about 5%, except beside narrow peaks and in dips. Those at the Fermi level are averaged over about 0.1 eV, so beside a steep edge they take in its tail.", "The rest of the states lies in shells that aren't named, such as most elements' outer s, or in no orbital, as between the atoms. Most metals' empty p shells aren't projected on, so their neighbours' counts and shares take in part of that weight.", "The d shell of Ce is wide enough to take in part of the neighbours' states, so its weight in the filled states and at the Fermi level can be too high.", "These states are calculated without spin–orbit coupling, which would split Ce 4f.", "The remaining notes are on the crystal's structure and ground state.", "r²SCAN leaves the 4f electron of trivalent Ce at the Fermi level, which can make an insulator a metal. A partly filled 4f shell has several states in r²SCAN, and a calculation can end in one that is up to 0.1 eV per atom above the lowest.", "r²SCAN can give a metal moments that are too large, or that the real one lacks, and can choose the wrong order."], "caution": "The crystal's structure or ground state is in some doubt; see the notes after the results.", "structure": {"cell": {"a": 7.768, "c": 11.304}, "sites": [["Ce", "4a", 0, 0, 0.25], ["Ni", "4d", 0, 0.5, 0], ["Ni", "16k", 0.0686, 0.2044, 0], ["Ni", "16l", 0.1304, 0.6304, 0.315], ["Si", "16l", 0.1709, 0.6709, 0.1169]], "relaxed_in": "r²SCAN", "starting_structure": "a measured one from the Crystallography Open Database"}, "values": {"filled_shells": {"Ce 5d": {"electrons_per_atom": 2.5, "centre_eV": -3.13, "lower_mark_eV": -7.8, "upper_mark_eV": -0.5}, "Ce 4f": {"electrons_per_atom": 1.1, "centre_eV": -0.55, "lower_mark_eV": -2.6, "upper_mark_eV": -0.1}, "Ni 3d": {"electrons_per_atom": 8.9, "centre_eV": -2.28, "lower_mark_eV": -4.2, "upper_mark_eV": -0.8}, "Si 3p": {"electrons_per_atom": 3.0, "centre_eV": -4.57, "lower_mark_eV": -7.5, "upper_mark_eV": -1.4}}, "states_at_the_fermi_level_per_eV_per_atom": 0.79, "mean_states_per_eV_per_atom_in_ranges_from_the_fermi_level": {"−1.5 to 0 eV": 1.27, "−0.3 to 0 eV": 0.9, "0 to 0.3 eV": 0.72, "0 to 1.5 eV": 0.94}, "shares_at_the_fermi_level_percent": {"Ni 3d": 55, "Ce 4f": 18, "Si 3p": 13, "Ce 5d": 6, "the rest": 8}, "states_at_the_fermi_level_per_eV_per_atom_of_its_element": {"Ce 5d": 0.62, "Ce 4f": 2.0, "Ni 3d": 0.67, "Si 3p": 0.37}}, "ground_state": {"method": "r²SCAN", "program": "our DFT code", "energy_above_hull_meV_per_atom": 0, "magnetic_order": "antiferromagnetic", "kind_of_order_is_decided_in_this_method": false}, "notes_on_the_results": {"notes": ["Within 1.5 eV of the Fermi level the density of states, per eV and atom and averaged over about 0.1 eV, is highest (2.00) at the lower end of that range. Within 1.5 eV of the Fermi level it is lowest (0.42) at +0.95 eV.", "The remaining notes are on the crystal's structure and ground state.", "The magnetic order is undecided, since the lowest states are too close to rank with confidence."]}, "run_times": {"this_property": ["Our DFT code, r²SCAN single point with density of states (56 atoms, 100 k-points, 486-point k-mesh for the density of states, spin-polarised): 25 min on 16 vCPUs (AMD EPYC)."]}}